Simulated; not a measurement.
{"formula": "Ti8Mo2Rh", "space_group": "C2/m", "property": "orbital make-up of the electronic states", "method": {"name": "r²SCAN, with Löwdin's projections of the states", "program": "our DFT code", "known_error": "In our tests on 61 crystals, our DFT code and VASP agreed within 0.05 eV on a centre and 1 point on a share nine times in ten, but another choice of orbitals often changes a share by 10 to 60% of itself, and typically moves a centre by 0.1 eV, or by 0.3 for an early metal's d and 0.7 for a metal's p."}, "notes": ["Our DFT code projects the states on free atoms' orbitals, made orthogonal by Löwdin's method, and our own script averages over energy, so counts and shares are approximate.", "A shell's centre is the mean energy of the middle 80% of its filled states, over all its element's atoms, and its marks are the means around their 10% and 90% points. Its count includes its share of the bonds, so a formally empty shell has one too.", "Energies are from the Fermi level, and states are counted down to −12 eV, or −17 for Ti 3d and Mo 4d. A shell may have gaps between its marks, so its centre is a mean and needn't be a level. Weight in a distant band can pull a mark far out, and the centre too.", "Densities of states are of both spins, and are converged to about 5%, except beside narrow peaks and in dips. Those at the Fermi level are averaged over about 0.1 eV, so beside a steep edge they take in its tail.", "The rest of the states lies in shells that aren't named, such as most elements' outer s, or in no orbital, as between the atoms. Most metals' empty p shells aren't projected on, so their neighbours' counts and shares take in part of that weight."], "structure": {"cell": {"a": 14.913, "b": 4.569, "c": 5.222, "beta": 91.89}, "sites": [["Ti", "4i", 0.0862, 0, 0.4312], ["Ti", "4i", 0.1793, 0, 0.9288], ["Ti", "4i", 0.3576, 0, 0.7689], ["Ti", "4i", 0.4533, 0, 0.2663], ["Mo", "4i", 0.2703, 0, 0.3511], ["Rh", "2a", 0, 0, 0]], "relaxed_in": "r²SCAN", "starting_structure": "a calculated one from the Alexandria database"}, "values": {"filled_shells": {"Ti 3d": {"electrons_per_atom": 2.9, "centre_eV": -1.44, "lower_mark_eV": -3.3, "upper_mark_eV": -0.3}, "Mo 4d": {"electrons_per_atom": 5.5, "centre_eV": -1.9, "lower_mark_eV": -3.1, "upper_mark_eV": -0.7}, "Rh 4d": {"electrons_per_atom": 8.3, "centre_eV": -3.35, "lower_mark_eV": -3.9, "upper_mark_eV": -2.1}}, "states_at_the_fermi_level_per_eV_per_atom": 0.98, "mean_states_per_eV_per_atom_in_ranges_from_the_fermi_level": {"−1.5 to 0 eV": 1.26, "−0.3 to 0 eV": 1.09, "0 to 0.3 eV": 1.01, "0 to 1.5 eV": 1.06}, "shares_at_the_fermi_level_percent": {"Ti 3d": 73, "Mo 4d": 10, "Rh 4d": 2, "the rest": 16}, "states_at_the_fermi_level_per_eV_per_atom_of_its_element": {"Ti 3d": 0.98, "Mo 4d": 0.53, "Rh 4d": 0.17}}, "ground_state": {"method": "r²SCAN", "program": "our DFT code", "energy_above_hull_meV_per_atom": 31, "magnetic_order": "none"}, "notes_on_the_results": {"notes": ["Within 1.5 eV of the Fermi level the density of states, per eV and atom and averaged over about 0.1 eV, is highest (1.55) at −1.15 eV. Within 1.5 eV of the Fermi level it is lowest (0.77) at the lower end of that range."]}, "run_times": {"this_property": ["Our DFT code, r²SCAN single point with density of states (11 atoms, 448 k-points, 2,925-point k-mesh for the density of states): 81 s on 16 vCPUs (AMD EPYC)."]}}